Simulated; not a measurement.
{"formula": "Hf2ON2", "space_group": "P1", "property": "spin–orbit splittings at the band edges", "method": {"name": "r²SCAN with spin–orbit coupling", "program": "dft", "known_error": "In our tests on 11 semiconductors with no atom heavier than tellurium, r²SCAN's split-off energies were typically 5% under the measured ones (in Carrier and Wei, arXiv:cond-mat/0403409), while its gaps are usually too narrow, and its spin splittings have had only one test against measurement (Sakano et al., arXiv:1205.3005)."}, "notes": ["The bands, and so the gap, were made self-consistent with spin–orbit coupling, with no atom moved.", "Coordinates of k are in the reciprocal axes of the conventional cell.", "The remaining notes are on the crystal's structure and ground state.", "The gap in r²SCAN is typically 20 to 30% too narrow, by our tests."], "caution": "The crystal's structure or ground state is in some doubt; see the notes after the results.", "structure": {"cell": {"a": 8.681, "b": 8.705, "c": 8.712, "alpha": 109.54, "beta": 109.54, "gamma": 109.22}, "sites": [["Hf", "1a", 0, 0, 0], ["Hf", "1a", 0.0004, 0.5081, 0.494], ["Hf", "1a", 0.0399, 0.3023, 0.8128], ["Hf", "1a", 0.2172, 0.2576, 0.5354], ["Hf", "1a", 0.2505, 0.0463, 0.7817], ["Hf", "1a", 0.2579, 0.5555, 0.2785], ["Hf", "1a", 0.2831, 0.8266, 0.0201], ["Hf", "1a", 0.4679, 0.7937, 0.7494], ["Hf", "1a", 0.4982, 0.5835, 0.0682], ["Hf", "1a", 0.5049, 0.0779, 0.5669], ["Hf", "1a", 0.5296, 0.2898, 0.3021], ["Hf", "1a", 0.7072, 0.7572, 0.5239], ["Hf", "1a", 0.7605, 0.044, 0.2793], ["Hf", "1a", 0.762, 0.5521, 0.79], ["Hf", "1a", 0.7959, 0.3377, 0.0407], ["Hf", "1a", 0.9773, 0.8036, 0.2574], ["O", "1a", 0.0123, 0.2694, 0.0521], ["O", "1a", 0.2692, 0.511, 0.5219], ["O", "1a", 0.4796, 0.3211, 0.5378], ["O", "1a", 0.5127, 0.0367, 0.3198], ["O", "1a", 0.5247, 0.0771, 0.8287], ["O", "1a", 0.7043, 0.5313, 0.0054], ["O", "1a", 0.7987, 0.5524, 0.5578], ["O", "1a", 0.9812, 0.0149, 0.7383], ["N", "1a", 0.0215, 0.7666, 0.018], ["N", "1a", 0.0237, 0.5849, 0.2892], ["N", "1a", 0.2022, 0.7701, 0.7402], ["N", "1a", 0.2251, 0.0041, 0.5117], ["N", "1a", 0.2384, 0.5778, 0.0429], ["N", "1a", 0.2844, 0.088, 0.0521], ["N", "1a", 0.3038, 0.3181, 0.8185], ["N", "1a", 0.482, 0.5022, 0.2765], ["N", "1a", 0.4884, 0.8196, 0.5069], ["N", "1a", 0.5256, 0.8088, 0.0102], ["N", "1a", 0.7179, 0.7798, 0.7887], ["N", "1a", 0.7314, 0.2695, 0.2291], ["N", "1a", 0.7705, 0.8212, 0.3322], ["N", "1a", 0.7815, 0.3041, 0.7715], ["N", "1a", 0.9832, 0.288, 0.5551], ["N", "1a", 0.9935, 0.0622, 0.2472]], "relaxed_in": "r²SCAN", "starting_structure": "a calculated one from the Materials Project"}, "values": {"r²SCAN_gap_without_the_coupling_eV": 2.4, "r²SCAN_gap_with_the_coupling_eV": 2.39, "valence_top_at": "near k = (0.21, 0.29, −0.21)", "conduction_bottom_at": "Γ", "valence_spin_splitting_meV": 15, "conduction_spin_splitting_meV": 0, "conduction_spin_splitting_coefficient_α_eV_Å": 0.07}, "ground_state": {"method": "r²SCAN", "program": "dft", "energy_above_hull_meV_per_atom": 6, "magnetic_order": "none"}, "notes_on_the_results": {"notes": ["Without the coupling, neither edge is a threefold level that lies clear of the other bands, so no split-off energy is given.", "Spins at the valence edge: the band's two branches lie 15 meV apart, with their spins roughly along [1 2 2]. The edge is a valley away from the k-points at which time reversal makes them meet, so it has no linear coefficient. Of such points the band comes nearest to the edge at Γ, 44 meV lower, near which its branches part by 2αk, with α of 0.07 eV Å roughly along [0 2 1], under 0.05 along [1 0 3], and next to nothing at right angles to both.", "Spins at the conduction edge: the band's two branches lie within 1 meV of each other. Near Γ they part by 2αk, with a linear coefficient α of 0.07 eV Å roughly along [2 −3 −2], under 0.05 roughly along [3 2 2], and next to nothing at right angles to both. The spins mix Rashba's pattern with Dresselhaus's. Their component along any one axis makes up at most 87% of their squared length, with each direction of k weighted by its splitting squared. Rashba's pattern makes up 43% of the spins' squared length, with the same weights.", "The remaining notes are on the crystal's structure and ground state.", "The crystal lies 6 meV per atom above another structure of this formula, one from the Materials Project in space group P1 too but with its atoms arranged differently."]}, "run_times": {"this_property": ["r²SCAN+SOC single point with band energies (40 atoms, 3×3×3 k-mesh, with a search for the band edges over many further k-points): 7.0 min on 16 vCPUs (AMD EPYC)."]}}